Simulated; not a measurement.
{"formula": "K4TcO4", "space_group": "C2/m", "property": "altermagnetism and spin splitting", "method": {"name": "r²SCAN", "program": "dft", "known_error": "Its classing of a given order agreed with a second analysis for all 137 antiferromagnets in our tests, so it is as sure as the calculated order and structure."}, "notes": ["These values belong to the calculated collinear order, which may well not be the real one, and another order would have others.", "The remaining notes are on the crystal's structure and ground state.", "r²SCAN can choose the wrong magnetic order, or give one to a crystal that really has none."], "caution": "The crystal's structure or ground state is in some doubt; see the notes after the results.", "values": {"is_altermagnet": false, "largest_spin_moment_within_a_sphere_μB": 0.48}, "structure": {"cell": {"a": 9.255, "b": 6.328, "c": 6.171, "beta": 106.8}, "sites": [["K", "4i", 0.1938, 0, 0.5796], ["K", "4i", 0.3781, 0, 0.1348], ["Tc", "2a", 0, 0, 0], ["O", "8j", 0.1064, 0.2133, 0.1955]], "relaxed_in": "r²SCAN", "starting_structure": "a calculated one from the Open Quantum Materials Database"}, "ground_state": {"method": "r²SCAN", "program": "dft", "energy_above_hull_meV_per_atom": 31, "magnetic_order": "antiferromagnetic", "kind_of_order_is_decided_in_this_method": false}, "notes_on_the_results": {"notes": ["In the calculated order, spins are parallel out to 5.61 Å, and opposed in all of the Tc–Tc pairs at 6.17 Å and in none at 6.33 Å. The real crystal's pattern can be another.", "It isn't an altermagnet, since a translation takes one spin's atoms to the other's, which makes the two spins' bands the same at every k-point. None of the orders that were searched is one.", "The remaining notes are on the crystal's structure and ground state.", "The magnetic order is undecided, since the lowest states are too close to rank with confidence.", "The gap depends on the order: in r²SCAN and on the same k-points, another state, with a net moment of 1.0 μB per formula unit, has a gap that is 0.13 eV narrower.", "Without a U, the gap in r²SCAN of a compound with moments on an open d shell can be several times too narrow."]}}